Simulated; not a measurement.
{"formula": "C2H10Cr2N2O7", "space_group": "C2/c", "property": "magnetic ground state among collinear orders", "method": {"name": "r²SCAN+U+rVV10 (U = 1 eV on Cr)", "program": "dft", "known_error": "On oxides and halides with a U in our tests, it told rightly whether a magnet has a net moment or is an antiferromagnet in 158 of 184, missed measured ordered moments by 0.3 μB on average, and gave an order to 10 of 11 that really have none. Its competing phases and elements may have used any of our builds. Put on one zero, their energies agreed within 0.13 meV per atom in nine of ten, but about one magnetic run in fifty ended in another state."}, "notes": ["In our tests on oxides, the gap in r²SCAN with a U missed measured ones by 0.5 eV on average, and was about as often too wide as too narrow."], "structure": {"cell": {"a": 13.361, "b": 7.654, "c": 8.427, "beta": 109.1}, "sites": [["N", "8f", 0.1468, 0.0825, 0.2857], ["H", "8f", 0.0493, 0.0355, 0.9029], ["H", "8f", 0.0484, 0.1976, 0.4055], ["H", "8f", 0.1565, 0.0358, 0.7334], ["H", "8f", 0.1482, 0.1823, 0.2042], ["H", "8f", 0.2108, 0.0971, 0.3948], ["Cr", "8f", 0.1219, 0.4134, 0.8435], ["C", "8f", 0.0478, 0.0823, 0.3292], ["O", "4e", 0, 0.4793, 0.25], ["O", "8f", 0.1192, 0.3104, 0.0082], ["O", "8f", 0.139, 0.2777, 0.7091], ["O", "8f", 0.2139, 0.4404, 0.3923]], "relaxed_in": "r²SCAN+U+rVV10 (U = 1 eV on Cr)", "starting_structure": "a measured one from the Crystallography Open Database"}, "values": {"magnetic_order": "none", "kind_of_order_is_decided_in_this_method": true, "net_moment_μB_per_formula_unit": 0.0}, "ground_state": {"method": "r²SCAN+U+rVV10", "program": "dft", "energy_above_hull_meV_per_atom": 317}, "notes_on_the_results": {"notes": ["Its volume ends 6% smaller than in the measured structure from which it began. The calculation leaves out thermal and zero-point expansion.", "No moments survive from a start with parallel spins."]}}